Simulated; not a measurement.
{"formula": "Sc4BiSbTe2", "space_group": "P2/m", "property": "orbital make-up of the electronic states", "method": {"name": "r²SCAN+rVV10, with Löwdin's projections of the states", "program": "our DFT code", "known_error": "In our tests on 61 crystals, our DFT code and VASP agreed within 0.05 eV on a centre and 1 point on a share nine times in ten, but another choice of orbitals often changes a share by 10 to 60% of itself, and typically moves a centre by 0.1 eV, or by 0.3 for an early metal's d and 0.7 for a metal's p."}, "notes": ["Our DFT code projects the states on free atoms' orbitals, made orthogonal by Löwdin's method, and our own script averages over energy, so counts and shares are approximate.", "A shell's centre is the mean energy of the middle 80% of its filled states, over all its element's atoms, and its marks are the means around their 10% and 90% points. Its count includes its share of the bonds, so a formally empty shell has one too.", "Energies are from the Fermi level, and states are counted down to −17 eV. A shell may have gaps between its marks, so its centre is a mean and needn't be a level. Weight in a distant band can pull a mark far out, and the centre too.", "Densities of states are of both spins, and are converged to about 5%, except beside narrow peaks and in dips. Those at the Fermi level are averaged over about 0.1 eV, so beside a steep edge they take in its tail.", "The rest of the states lies in shells that aren't named, such as most elements' outer s, or in no orbital, as between the atoms. Most metals' empty p shells aren't projected on, so their neighbours' counts and shares take in part of that weight.", "The d shell of Sc is wide enough to take in part of the neighbours' states, so its weight in the filled states and at the Fermi level can be too high.", "These states are calculated without spin–orbit coupling, which would split Bi 6p, Sb 5p and Te 5p."], "structure": {"cell": {"a": 7.216, "b": 4.165, "c": 7.226, "beta": 109.43}, "sites": [["Sc", "2m", 0.2404, 0, 0.7415], ["Sc", "2n", 0.2442, 0.5, 0.2534], ["Bi", "1a", 0, 0, 0], ["Sb", "1f", 0, 0.5, 0.5], ["Te", "1e", 0.5, 0.5, 0], ["Te", "1g", 0.5, 0, 0.5]], "relaxed_in": "r²SCAN+rVV10", "starting_structure": "a calculated one from the Alexandria database"}, "values": {"filled_shells": {"Sc 3d": {"electrons_per_atom": 1.9, "centre_eV": -2.76, "lower_mark_eV": -7.1, "upper_mark_eV": -0.3}, "Bi 6s": {"electrons_per_atom": 1.7, "centre_eV": -11.64, "lower_mark_eV": -11.9, "upper_mark_eV": -10.6}, "Bi 6p": {"electrons_per_atom": 4.0, "centre_eV": -3.02, "lower_mark_eV": -5.1, "upper_mark_eV": -1.9}, "Sb 5s": {"electrons_per_atom": 1.6, "centre_eV": -10.13, "lower_mark_eV": -10.4, "upper_mark_eV": -8.9}, "Sb 5p": {"electrons_per_atom": 4.0, "centre_eV": -3.21, "lower_mark_eV": -5.1, "upper_mark_eV": -2.1}, "Te 5s": {"electrons_per_atom": 1.7, "centre_eV": -12.77, "lower_mark_eV": -13.2, "upper_mark_eV": -11.8}, "Te 5p": {"electrons_per_atom": 4.7, "centre_eV": -4.43, "lower_mark_eV": -5.7, "upper_mark_eV": -2.9}}, "states_at_the_fermi_level_per_eV_per_atom": 0.54, "mean_states_per_eV_per_atom_in_ranges_from_the_fermi_level": {"−1.5 to 0 eV": 0.19, "−0.3 to 0 eV": 0.42, "0 to 0.3 eV": 0.6, "0 to 1.5 eV": 1.66}, "shares_at_the_fermi_level_percent": {"Sc 3d": 86, "Te 5p": 3, "Bi 6p": 2, "Sb 5p": 1, "the rest": 7}, "states_at_the_fermi_level_per_eV_per_atom_of_its_element": {"Sc 3d": 0.94, "Bi 6s": 0.004, "Bi 6p": 0.086, "Sb 5s": 0.005, "Sb 5p": 0.064, "Te 5s": 0.005, "Te 5p": 0.069}}, "ground_state": {"method": "r²SCAN+rVV10", "program": "our DFT code", "energy_above_hull_meV_per_atom": 38, "magnetic_order": "none"}, "notes_on_the_results": {"notes": ["Within 1.5 eV of the Fermi level the density of states, per eV and atom and averaged over about 0.1 eV, is highest (3.17) at +1.45 eV. Within 1.5 eV of the Fermi level it is lowest (0.074) at −1.15 eV."]}, "run_times": {"this_property": ["Our DFT code, r²SCAN+rVV10 single point with density of states (8 atoms, 225 k-points, 1,600-point k-mesh for the density of states): 37 s on 16 vCPUs (AMD EPYC)."]}}